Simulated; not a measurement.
{"formula": "Au3AsS3", "space_group": "R3c", "property": "relaxed structure and formation energy", "method": {"name": "r²SCAN", "program": "our DFT code", "known_error": "On compounds other than oxides and halides in our tests, it missed measured formation enthalpies by 0.06 eV per atom and volumes by 1.6% on average. Its competing phases and elements may have used any of our builds. Put on one zero, their energies agreed within 0.13 meV per atom in nine of ten, but about one magnetic run in fifty ended in another state."}, "notes": ["A learned potential took the relaxation's first steps, and DFT finished it. No distortion of lower symmetry was looked for, except any that an order of spins or orbitals brings, so the crystal may be unstable against one.", "The values with spin–orbit coupling rest on a further run, with no atom moved. All the others leave it out. In our tests on six compounds, our DFT code and VASP differed by 0.01 eV per atom on average in the coupling's effect on the formation energy.", "The hull is built from a list of measured and predicted phases of these elements, in the same method. Most of those were relaxed by a learned potential and then loosely by DFT, which in a few left the potential's cell as it was.", "In our tests the cohesive energies of 22 transition metals missed by 0.4 eV per atom on average, and a compound carries its elements' errors in proportion.", "The formation energy is relative to fcc Au, black As (not its usual form) and orthorhombic S₈.", "The gap in r²SCAN is typically 20 to 30% too narrow, by our tests."], "caution": "Some of these results are doubtful; see the notes after them.", "values": {"formation_energy_eV_per_atom": -0.118, "energy_above_hull_meV_per_atom": 25, "cohesive_energy_eV_per_atom": 3.26, "band_gap_eV": 1.82, "gap_is_direct": false, "least_direct_gap_eV": 2.04, "density_g_per_cm3": 8.14, "volume_Å3_per_atom": 22.2, "magnetic_order": "none", "formation_energy_with_spin_orbit_eV_per_atom": -0.1, "band_gap_with_spin_orbit_eV": 1.75, "least_direct_gap_with_spin_orbit_eV": 1.97, "dimensions_of_bonding": 3, "is_polar": true, "nearest_neighbours_Å": {"Au–S": 2.31, "As–S": 2.32}, "neighbours": {"Au": "2 S at 2.31 and 2.32 Å (173° apart) [2 more S at 3.38 to 3.47 Å]", "As": "3 S at 2.32 Å [AsS₃ trigonal pyramid]", "S": "2 Au at 2.31 and 2.32 Å and 1 As at 2.32 Å"}, "shortest_distances_of_other_pairs_Å": {"Au–Au": 3.49}, "lowest_mixture_of_other_formulas": [{"formula": "Au2AsS2", "space_group": "C2/m", "share_of_atoms": 0.714, "formation_energy_eV_per_atom": -0.15, "structure_is_from": "our own calculations"}, {"formula": "AuS", "space_group": "C2/m", "share_of_atoms": 0.286, "formation_energy_eV_per_atom": -0.126, "structure_is_from": "our own calculations"}], "energy_above_that_mixture_meV_per_atom": 25}, "structure": {"cell": {"a": 10.879, "c": 9.099}, "sites": [["Au", "18b", 0.0421, 0.4485, 0], ["As", "6a", 0, 0, 0.1219], ["S", "18b", 0.2104, 0.0899, 0.4914]], "relaxed_in": "r²SCAN", "before_relaxation": {"source": "a guess, made by putting other elements into another crystal's structure, and relaxing or resizing it with learned potentials", "space_group": "R3c", "cell": {"a": 10.788, "c": 9.214}, "sites": [["Au", "18b", 0.047, 0.4499, 0], ["As", "6a", 0, 0, 0.1276], ["S", "18b", 0.2117, 0.0917, 0.4959]]}}, "notes_on_the_results": {"notes": ["Learned potentials relaxed some other structures of this formula and put them higher, and DFT didn't calculate them, so one may still be lower. The nearest is in space group C2/c, and is estimated to lie about 25 meV per atom higher.", "The relaxed crystal is itself among the listed phases, one built by analogy with a form of Ag₃AsS₃.", "No moments survive from a start with parallel spins.", "The band gap is indirect, from Γ to a point near k = (0, 0, 0.52). The least direct gap lies at a point near k = (0, 0, 0.5). Here k is in the reciprocal axes of the conventional cell."]}, "run_times": {"relaxation_and_ground_state": ["The learned potential PET-MAD, first guess at the structure, which DFT may not use (14 atoms): 12 s on 4 vCPUs (Intel Xeon).", "Our DFT code, r²SCAN single point, 3 runs (14 atoms): from 9 s (3×3×3 k-mesh) to 25 s (54 k-points, spin-polarised) on 4 vCPUs (AMD EPYC), summing to 56 s.", "Our DFT code, r²SCAN relaxation (14 atoms, 54 k-points, 5 steps): 28 s on 4 vCPUs (AMD EPYC).", "Our DFT code, r²SCAN single point with band energies, 3 runs (14 atoms, 54 k-points): from 17 s (bands at 11 k-points) to 26 s (bands at 40 k-points) on 4 vCPUs (AMD EPYC), summing to 68 s.", "Our DFT code, r²SCAN+SOC single point with band energies (14 atoms, 3×3×3 k-mesh, bands at 11 k-points): 14 s on 16 vCPUs (AMD EPYC).", "Together these used 15 vCPU-minutes."]}}